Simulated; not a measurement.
{"formula": "Ti5AuSb3", "space_group": "P6_3/mcm", "property": "Mössbauer parameters", "of": {"nucleus": "197Au"}, "method": {"name": "r²SCAN", "program": "dft", "known_error": "Those of linear gold(I) were 11 to 38% too small, and those of square-planar gold(III) up to 1.9 mm/s off, most of all where the measured one is near zero."}, "notes": ["Spin–orbit coupling is left out, which can move the gradients at and beside Au and Sb. In our tests it moved some heavy elements' by next to nothing, and Bi's in Bi₂Se₃ by over half.", "The line was fitted to shifts from −1.47 to +2.45 mm/s, so one outside that range may be further off."], "structure": {"cell": {"a": 8.274, "c": 5.567}, "sites": [["Ti", "4d", "1/3", "2/3", 0], ["Ti", "6g", 0.2808, 0, 0.25], ["Au", "2b", 0, 0, 0], ["Sb", "6g", 0.6182, 0, 0.25]], "relaxed_in": "r²SCAN", "starting_structure": "a guess, made by putting other elements into another crystal's structure, and relaxing or resizing it with learned potentials"}, "values": {"sites": {"Au": {"isomer_shift_mm_per_s": null, "quadrupole_splitting_mm_per_s": -0.66, "Vzz_1e21_V_per_m2": -6.22, "asymmetry": 0, "Vzz_axis": "along c (towards a neighbouring Au)"}}}, "ground_state": {"method": "r²SCAN", "program": "dft", "energy_above_hull_meV_per_atom": 0, "magnetic_order": "none"}, "notes_on_the_results": {"notes": ["The parameters are for atoms at rest. Velocities are for the γ ray of 77.3 keV. The splitting has the sign of eQVzz, for the ground level's tabulated quadrupole moment Q of +547 mb (Stone, IAEA, INDC(NDS)-0833, 2021).", "At Au the isomer shift comes out as +5.91 mm/s.", "At Au, a coarser mesh of k-points changes the quadrupole splitting by 0.06 mm/s.", "By Löwdin's projections in the DFT code, Au's d orbitals hold 9.58 electrons, and dxy + dx²−y² − (dxz + dyz)/2 − dz² is +0.02, with z along the axis of Vzz. These counts move charge from anions to cations, so they compare only between sites with like neighbours, and to about 0.03 electron. A positive imbalance makes Vzz more positive, but uneven p orbitals, which aren't counted, often outweigh it.", "The isomer shift is against a source in Pt, from the density at the nucleus by a straight line that is fitted to the measured shifts of 12 sites. It misses those by nearly a fifth of their range, so the shift isn't given as a value."]}, "run_times": {"this_property": ["r²SCAN single point with electric field gradients (18 atoms, 768 k-points): 4.2 min on 4 vCPUs (Intel Xeon).", "r²SCAN single point with electric field gradients on a coarser k-mesh as a check (18 atoms, 324 k-points): 59 s on 4 vCPUs (Intel Xeon).", "r²SCAN single point (18 atoms, 324 k-points): 59 s on 4 vCPUs (Intel Xeon).", "Together these used 25 vCPU-minutes."]}}